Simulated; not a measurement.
{"formula": "Pd2TiIn", "space_group": "Fm-3m", "property": "the formation energy and the cohesive energy", "method": {"name": "the RPA on formation and cohesion, starting from the crystal as relaxed in r²SCAN", "program": "VASP 6.6.1", "as_run": ["VASP calculated the energy by the RPA, with exact exchange, on r²SCAN's orbitals, for the structure that r²SCAN relaxed, and moved no atom."], "by_quantity": ["formation energy: RPA; from hcp Ti and fcc In", "cohesive energy: RPA"], "in_general": "Exact exchange plus correlation in the random-phase approximation (RPA), on r²SCAN's orbitals, for the relaxed crystal, its elements and most free atoms, without vibrations. It takes metals and magnets. In our tests it missed 41 measured formation enthalpies by 0.05 eV per atom on average, and r²SCAN by 0.07. Twelve light insulators' cohesive energies were 0.1 to 0.4 eV per atom below the measurements in Goldzak et al. (2022). VASP gives the exchange and correlation energies. In a second check, our DFT code repeats them for the crystal and most elements, but no free atom. Our own scripts combine and extrapolate runs with several cutoffs, k-meshes, boxes and frozen cores.", "caveats": ["The error is judged from the changes with the k-mesh and from tests against a second program. The cohesive energy's error also has an allowance for the free atoms, which is largest, and partly a guess, for an open d shell. Both errors leave out the RPA's own error.", "The RPA's orbitals, r²SCAN's and not PBEsol's, were chosen here partly because they matched measured energies and volumes slightly better, in tests that may have included this crystal."]}, "notes": ["VASP calculated the energy by the RPA, with exact exchange, on r²SCAN's orbitals, for the structure that r²SCAN relaxed, and moved no atom.", "The exact exchange has a correction for the frozen outer core of In, from separate runs with and without those shells in the valence.", "The error is judged from the changes with the k-mesh and from tests against a second program. The cohesive energy's error also has an allowance for the free atoms, which is largest, and partly a guess, for an open d shell. Both errors leave out the RPA's own error. Between two forms of one formula the elements cancel, which usually leaves an error of 0.01 to 0.025 eV per atom. The calculations went as far as 125 k-points for Pd₂TiIn, with reduced cutoffs on the finest mesh."], "values": {"formation_energy_by_the_RPA_in_eV_per_atom": "-0.65 (from hcp Ti and fcc In)", "cohesive_energy_by_the_RPA_in_eV_per_atom": 4.2}, "structure": {"cell": {"a": 6.401}, "sites": [["Pd", "8c", 0.25, 0.25, 0.25], ["Ti", "4a", 0, 0, 0], ["In", "4b", 0.5, 0.5, 0.5]], "relaxed_in": "r²SCAN", "starting_structure": "a calculated one from the Materials Cloud three-dimensional crystals database, as copied in the data set Massive Atomic Diversity"}, "notes_on_the_results": {"notes": ["Formation energy by the RPA: −0.65 ± 0.03 eV per atom, from fcc Pd (space group Fm-3m), hcp Ti (space group P6_3/mmc) and fcc In (space group Fm-3m), whose energies were found beforehand. Solid Pd, Ti and In are as r²SCAN+rVV10 relaxed them.", "r²SCAN itself gives a formation energy of −0.619 eV per atom, from ω-Ti (space group P6/mmm, lower in r²SCAN than its usual form) and tetragonal In (space group I4/mmm). From the RPA's forms of the elements, without the false moments that it gives metallic Pd, it would give about −0.63.", "Cohesive energy by the RPA: 4.20 ± 0.17 eV per atom, from free atoms, without zero-point motion. For comparison, it gives 3.57 for fcc Pd, 4.6 ± 0.6 for hcp Ti and 2.47 for fcc In, in eV per atom.", "r²SCAN itself gives a cohesive energy of 4.44 eV per atom. On the same structure as the RPA, exact exchange alone gives 0.1 eV per atom. All of these leave out spin–orbit coupling, which lowers a free atom of In, whose shell is open. That alone would make a measured cohesive energy lower, by up to about 0.06 eV per atom."], "on_the_method": {"uncertainty_of_the_calculation": {"formation energy": "0.03 eV per atom", "cohesive energy": "0.17 eV per atom"}}}, "run_times": {"this_calculation": ["Choice of k-meshes: 1 s on 4 vCPUs (Intel Xeon).", "VASP, r²SCAN ground state (4 atoms, 18×18×18 k-mesh): 2.8 min on 16 vCPUs (AMD EPYC).", "VASP, RPA@r²SCAN total energy with its ground state (4 atoms, 3×3×3 k-mesh, 460 eV cutoff, all bands, 307 eV response cutoff): 8.6 min on 32 vCPUs (Intel Xeon).", "VASP, EXX@r²SCAN energy with its ground state, 2 runs (4 atoms, 3×3×3 k-mesh): 32 to 33 s each on 16 vCPUs (AMD EPYC).", "VASP, RPA@r²SCAN total energy at reduced cutoffs with its ground state, 2 runs (4 atoms, 380 eV cutoff, bands to 216 eV, 148 eV response cutoff): 88 s (3×3×3 k-mesh) and 6.0 min (4×4×4 k-mesh) on 16 vCPUs.", "VASP, RPA@r²SCAN total energy at reduced cutoffs with its ground state (4 atoms, 5×5×5 k-mesh, 380 eV cutoff, bands to 216 eV, 148 eV response cutoff): 8.3 min on 32 vCPUs (AMD EPYC).", "Together these used 12 vCPU-hours."]}}